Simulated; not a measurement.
{"formula": "Bi2Se3", "space_group": "R-3m", "property": "a dopant's or impurity's charge states, levels and formation energy", "of": {"defect": "interstitial H"}, "series": ["Guests between the atoms in Bi2Se3 (R-3m)", "H between the atoms in different crystals"], "results": {"r²SCAN+rVV10": {"method": {"name": "r²SCAN+rVV10 supercell at one k-point, searched from several starting structures in PBEsol, corrected for its size, and set against HSE06's band edges, with the energies of the states that are stable or nearly so from a larger supercell of 95 atoms at four k-points", "program": "VASP 6.6.1 for the supercells and the alignment of the band edges, and our DFT code for the host's permittivities, gap in HSE06 and competing phases, with our own scripts for the search, the relaxations and the size correction", "known_error": "As it's run here, 10 levels of interstitial hydrogen were 0.07 eV from measured ones on average, or 25% of their mean depth, and mostly too deep. For impurities of all sorts it missed our pass mark in Ge, since it lacked over a fifth of the levels and it often mistook the change from one guest to another: 29 levels were 24% of the gap off on average, and mostly too high. The tests of the method as it's run here weren't blind: the calculation, and our rules for which values count, were refined after results on those cases had been seen, though nothing was fitted to them. With earlier builds and no larger supercell, a blind test passed our mark on hydrogen in eight semiconductors, whose depths were 0.07 eV from measured ones on average (17% of the mean depth). Formation energies were checked only for 8 interstitial 3d metals in Si, and were 0.43 eV (16%) from measured ones on average, and mostly too low.", "formation_energies": "They are VASP's, all shifted by under 0.01 eV, which is our DFT code's difference from it on single points at a charge of +1, each with its own elements. That is because VASP's PAW files here are lighter."}, "values": {"host_band_gap_in_HSE06_eV": 0.81, "stable_charges": [1, 0], "transition_levels": [{"charges": "+1/0", "rests_on": "a hydrogen-like model with r²SCAN's band mass", "above_valence_band_eV": 0.81, "below_conduction_band_eV": 0.0, "kind": "shallow donor"}], "formation_energy_with_fermi_level_at_valence_band_top_eV": {"+1": 0.71, "0": 1.52, "-1": 2.56}, "formation_energy_with_fermi_level_in_mid_gap_eV": 1.12, "growth_for_these_energies": {"favours_the_defect": "most", "chemical_potentials_from_elements_at_0_K_eV": {"H": -0.71}, "in_equilibrium_with": ["H₂ gas at 1000 K and 1 bar"]}}, "bader_charges": {"method": "Bader's partition of r²SCAN+rVV10's density in our DFT code, on VASP's structures and spins, in units of e. They are usually much smaller than formal charges.", "by_the_cell's_charge": {"+1": {"guest": 0.08, "nearest_neighbours": [{"element": "Se", "count": 1, "mean_charge": -0.47, "in_the_perfect_crystal": -0.66}]}}}, "second_code": {"method": "Our DFT code repeated the stable states in r²SCAN+rVV10 as single points on VASP's structures and spins, with its own PAW files and its own energies of the elements. It then searched each for a lower electronic state, with the spin free and the atoms held. The structures, the band edges, any change in a larger supercell and any hydrogen-like estimate are taken from the first calculation, so those aren't checked.", "formation_energy_from_the_elements_in_mid_gap": {"VASP_eV": 0.41, "dft_eV": 0.41, "difference_as_percent": 0.5}, "search_by_charge": {"+1": "It found no state more than 0.05 eV lower."}}}, "HSE06": {"method": {"name": "HSE06 supercell at one k-point, with the atoms relaxed from where r²SCAN+rVV10 left them after a search in PBEsol, and corrected for its size, with r²SCAN+rVV10's changes of energy in a larger supercell of 95 atoms at four k-points", "program": "Our DFT code, after the semilocal runs in VASP 6.6.1, with our own scripts for the search, the relaxations and the size correction", "known_error": "As it's run here, 10 levels of interstitial hydrogen were 0.06 eV from measured ones on average, or 23% of their mean depth. For impurities of all sorts it missed our pass mark in Ge, since it lacked over a fifth of the levels and it often mistook the change from one guest to another: 30 levels were 24% of the gap off on average, and mostly too high. The tests of the method as it's run here weren't blind: the calculation, and our rules for which values count, were refined after results on those cases had been seen, though nothing was fitted to them. With an earlier build of VASP, no larger supercell and the atoms held, a blind test passed our mark on hydrogen in eight semiconductors, whose depths were 0.09 eV from measured ones on average (20% of the mean depth)."}, "values": {"host_band_gap_eV": 0.84, "stable_charges": [1, 0], "transition_levels": [{"charges": "+1/0", "rests_on": "a hydrogen-like model with r²SCAN's band mass", "above_valence_band_eV": 0.84, "below_conduction_band_eV": 0.0, "kind": "shallow donor"}]}}, "DD-RSH-CAM": {"method": {"name": "DD-RSH-CAM supercell at one k-point, with the atoms relaxed from where r²SCAN+rVV10 left them after a search in PBEsol, and corrected for its size, with r²SCAN+rVV10's changes of energy in a larger supercell of 95 atoms at four k-points", "program": "Our DFT code, after the semilocal runs in VASP 6.6.1, with our own scripts for the search, the relaxations and the size correction", "known_error": "As it's run here, 10 levels of interstitial hydrogen were 0.18 eV from measured ones on average, or 67% of their mean depth, and mostly too deep. We count that as a miss. For impurities of all sorts it missed our pass mark in Ge, since it lacked over a fifth of the levels and it often mistook the change from one guest to another: 30 levels were 23% of the gap off on average, and mostly too high. The tests of the method as it's run here weren't blind: the calculation, and our rules for which values count, were refined after results on those cases had been seen, though nothing was fitted to them. With an earlier build of VASP, no larger supercell and the atoms held, a blind test passed our mark on hydrogen in eight semiconductors, whose depths were 0.13 eV from measured ones on average (29% of the mean depth)."}, "values": {"host_band_gap_eV": 0.75, "stable_charges": [1, 0], "transition_levels": [{"charges": "+1/0", "rests_on": "a hydrogen-like model with r²SCAN's band mass", "above_valence_band_eV": 0.75, "below_conduction_band_eV": 0.0, "kind": "shallow donor"}]}}}, "agreement": "The functionals r²SCAN+rVV10, HSE06 and DD-RSH-CAM agree that this defect can turn positive (a donor level), and that it is stable at a charge of +1 and 0. A level counts here however deep it is, and needn't dope the crystal. The one level that can be compared is (+1/0): r²SCAN+rVV10, HSE06 and DD-RSH-CAM make it shallow by the same hydrogen-like model, and differ by under 1% of the gap. These results aren't independent: the hybrids start from r²SCAN+rVV10's structures and spins, or from each other's, and try no other charge, and r²SCAN+rVV10 takes HSE06's band edges.", "formation_energy_from_the_elements_in_mid_gap": {"about": "The guest comes from its element at 0 K, and any atom that it replaces returns to its own, so no compound limits their chemical potentials. The Fermi level is in the middle of HSE06's gap, and each method has its own lowest charge there. The elements have r²SCAN's structures and magnetic orders in each method, but for weak moments and moves worth under 0.05 eV, and any change that r²SCAN found in a larger supercell is added in each. Unless it's noted otherwise, the r²SCAN and rev-vdW-DF2 values are VASP's, shifted by our DFT code's difference from it on single points in r²SCAN. The HSE06 value comes from the same code and supercells as its levels, with no dispersion forces. The rev-vdW-DF2 value comes from single points in VASP on r²SCAN's structures and spins, at each charge within 0.5 eV of the lowest in r²SCAN. HSE06's and rev-vdW-DF2's formation energies haven't been checked against measurements.", "r²SCAN+rVV10": {"program": "VASP, shifted towards our DFT code", "charge": 1, "energy_eV": 0.41}, "HSE06": {"program": "our DFT code", "charge": 1, "energy_eV": 0.34, "by_charge_with_fermi_level_at_valence_band_top_eV": {"+1": -0.08}}, "rev-vdW-DF2": {"program": "VASP, shifted towards our DFT code", "charge": 1, "energy_eV": 0.43}, "agreement": {"on_the_sign": "they agree", "spread_eV": 0.09, "spread_as_percent_of_the_mean_size": 23}}, "explaining_quantities": {"about": "These are for the first supercell, and the charges that came out stable, except those whose energy is only an estimate. Each functional relaxes from the last one's structure, and stops once it's predicted to gain under 8 meV more (16 in r²SCAN, after its first step), so distances may be a few hundredths of an Å off its own minimum, or still the last one's. One k-point can split bonds that should be equal, by as much as 6% for a soft centre in a narrow gap, and so a splitting of that size doesn't show a real distortion. A guest's move off its site may be false too. Orbitals are Kohn–Sham ones at the supercell's one k-point, which misses the band edges, and count from that functional's own valence-band top with no correction for the cell's charge, so they aren't transition levels. The nearest atoms needn't all be bonded.", "host_band_edges_on_r²SCAN+rVV10's_structure_with_the_mean_potentials_aligned": {"r²SCAN+rVV10": {"valence_band_top_eV": 0.0, "conduction_band_bottom_eV": 0.59}, "HSE06": {"valence_band_top_eV": -0.17, "conduction_band_bottom_eV": 0.64}}, "host_static_permittivity_in_r²SCAN_principal_values": [14.5, 81.7, 81.7], "r²SCAN+rVV10": {"moments_and_shares": "within VASP's atomic spheres", "by_charge": {"+1": {"nearest_atoms_Å": {"Se": [1.56, 2.09, 3.47, 3.47]}, "largest_move_of_a_host_atom_Å": 0.24, "the_cell's_moment_μB": 0, "highest_filled_orbital": {"eV": -0.34, "percent_on_the_guest": 0}, "lowest_empty_orbital": {"eV": 1.13, "percent_on_the_guest": 0}}}}, "HSE06": {"moments_and_shares": "Hirshfeld's and Voronoi's, in our DFT code", "by_charge": {"+1": {"nearest_atoms_Å": {"Se": [1.48, 2.24], "Bi": [3.46, 3.46]}, "largest_move_of_a_host_atom_Å": 0.28, "the_cell's_moment_μB": 0, "highest_filled_orbital": {"eV": -0.32, "percent_on_the_guest": 0}, "lowest_empty_orbital": {"eV": 1.42, "percent_on_the_guest": 0}}}}, "DD-RSH-CAM": {"moments_and_shares": "Hirshfeld's and Voronoi's, in our DFT code", "by_charge": {"+1": {"nearest_atoms_Å": {"Se": [1.49, 2.21], "Bi": [3.46, 3.47]}, "largest_move_of_a_host_atom_Å": 0.28, "the_cell's_moment_μB": 0, "highest_filled_orbital": {"eV": -0.35, "percent_on_the_guest": 0}, "lowest_empty_orbital": {"eV": 1.33, "percent_on_the_guest": 0}}}}}, "structure": {"host": {"relaxed_in": "r²SCAN+rVV10", "relaxed_by": "our DFT code", "cell": {"a": 4.145, "c": 29.28}, "sites": [["Bi", "6c", 0, 0, 0.3994], ["Se", "3a", 0, 0, 0], ["Se", "6c", 0, 0, 0.2143]], "starting_structure": "a measured one from the Crystallography Open Database"}, "defect_in_r²SCAN+rVV10": {"supercell_vectors_Å": [[-10.362, 3.589, 0.0], [-4.145, -4.786, -9.76], [-6.217, -5.982, 9.76]], "the_16_nearest_atoms_from_the_guest_by_charge_Å": {"+1": [["Se", 0.87, -0.51, 1.19], ["Se", -1.11, 0.65, -1.65], ["Se", -1.12, 3.07, 1.15], ["Se", -3.22, -0.57, 1.17], ["Se", 0.94, -2.93, -1.62], ["Bi", -1.21, -1.77, 2.77], ["Se", 3.02, 0.67, -1.63], ["Bi", 0.93, 1.94, 2.77], ["Bi", 0.95, 1.85, -3.18], ["Bi", -1.12, -1.77, -3.2], ["Se", 3.0, 3.05, 1.18], ["Se", -1.14, -4.15, 1.18], ["Bi", -3.15, 1.86, 2.71], ["Se", -3.2, -2.92, -1.63], ["Bi", 3.2, -1.85, 2.81], ["Se", 0.94, 4.26, -1.63]]}}}, "notes": {"on all the methods": ["Charges from +1 to −1 were calculated, in a supercell of 50 atoms whose images lie 11.0 Å apart. There, at one mean-value k-point, away from Γ, VASP relaxed 76 defect structures with PBEsol, and then, with r²SCAN+rVV10, the best at each charge that the defect held. A relaxation stops, often at its first step in the second functional, once it is predicted to gain under 4 meV more in the first or 8 meV in the second (16 after its first step), and that gain is counted. One that runs out of steps may have up to 50 meV left. The size correction (after Kumagai and Oba) uses a static permittivity of 15 to 82 by axis. Of the structures in PBEsol, 48 began from random places, at charges of +1 and −1, and nine of these came to no usable end. An earlier best structure at each such charge was also relaxed further in PBEsol, towards a tolerance of 0.2 meV. Where PBEsol left other forms near the best there, the lowest few were relaxed in r²SCAN+rVV10 too. Last, three in PBEsol began from the best structure of a nearby charge. That stage found no clearly lower state that is counted.", "Only its likeliest places and some random ones were calculated, so a lower one may have been missed.", "Only the nearest neighbours are listed, so longer bonds may be left out.", "Every value leaves out spin–orbit coupling, which in r²SCAN+rVV10 narrows the host's gap by 0.55 eV (91%).", "The host was relaxed with its symmetry kept. On a coarser k-mesh that both codes took, VASP's gap with the supercell's PAW files differs from our DFT code's in HSE06 by +0.001 eV (+0.1%), and in DD-RSH-CAM by +0.022 eV (+3.0%).", "DD-RSH-CAM's share of exact exchange comes from the electronic permittivity in r²SCAN, and wasn't made self-consistent. Fitted to the screening in the random-phase approximation on r²SCAN's bands, its inverse range is 1.19 Å⁻¹.", "Spin–orbit coupling closes the host's gap in r²SCAN, or nearly does, and may invert its bands, so that gap's change may understate how far the edges move.", "The search can still miss a lower structure. In 91 settled defects of a random sample, twelve further random starting structures at each charge that they held lowered the least energy at some Fermi level by over 0.1 eV in 11, in r²SCAN's first supercell. The median of those falls was 0.4 eV (17% of the gap), and the largest 1.9 eV. Counting unstable charges too, 27 of 424 states fell by over 0.1 eV. This record's search had one more round than was tested there, and how often that still misses a structure wasn't measured.", "To scale any error here, 0.1 eV is 12% of this crystal's gap in HSE06. The tests and other runs of ours that the methods' notes cite mostly used earlier builds of the programs."], "on r²SCAN+rVV10": ["Aligned by the mean electrostatic potential, HSE06's valence-band top lies 0.17 eV below r²SCAN+rVV10's, and its conduction-band bottom 0.05 eV above r²SCAN+rVV10's, whose gap is 0.59 eV with the supercell's settings. Unless it is said below, a deep level stays put while those edges move, so its depth changes by that edge's shift.", "With r²SCAN+rVV10, VASP also relaxed the states that are stable or nearly so in a larger supercell, of 95 atoms whose images lie 14.3 Å apart, and corrected them likewise. That changed their energies by +0.02 eV at +1 and +0.03 eV at −1. In that cell they and the perfect crystal were last relaxed with four k-points in place of one, which by itself changed their energies by up to 0.09 eV. The results include those changes, while the structures are the first cell's. Any other charge takes the change of the nearest one that was repeated. Counting from the valence-band top, the first cell alone gave (+1/0) shallow, under 0.01 eV from the conduction-band bottom by a hydrogen-like model.", "The level (+1/0) is shallow: no deeper state of its electron was found by a search that began in PBEsol, and a hydrogen-like model with a calculated band mass of 0.17 free-electron masses binds it by under 0.01 eV. No negative state was found to be stable in the gap (though the crossing (+1/−1) lies only 0.12 eV inside the conduction band).", "At a charge of +1, it has 1 Se at 1.56 Å.", "At a charge of −1 it or the atoms near it can rearrange, but the best such structure that was found misses being stable by 0.23 eV where it comes nearest: it has 1 Bi at 1.82 Å, and one Bi atom has moved 0.9 Å towards it.", "H₂ is taken as no richer than at 1000 K and 1 bar, and all else is at 0 K.", "The chemical potentials rest on energies at 0 K in r²SCAN+rVV10, by our DFT code, of the elements, the host and any competing phases, each relaxed within its symmetry and searched for lower magnetic states in small cells. Those phases were picked from lists of known and predicted crystals by earlier calculations and learned potentials' estimates, so one may have been missed. Unmeasured cells that seem to be only the host with a little of the guest weren't counted."], "on HSE06": ["Our DFT code then relaxed the perfect cell and four of the defect's structures in HSE06, on the same lattice but without dispersion forces. The perfect cell's atoms moved by up to 0.03 Å, which gained 0.04 eV, and the defect's structures were given the same moves beforehand. The valence-band top and the gap of 0.84 eV are HSE06's by our DFT code for the crystal's own cell, whose atoms were relaxed likewise, but on a k-mesh and with its symmetry kept. That widened the gap by 0.03 eV.", "At each structure's end our DFT code searched for a lower electronic state, with the net spin free. The atoms were held in that search, so it can miss a state that is lower only once they have moved. For the states that count it found none more than 0.03 eV lower.", "With r²SCAN+rVV10, VASP also relaxed the states that are stable or nearly so in a larger supercell, of 95 atoms whose images lie 14.3 Å apart, and corrected them likewise. That changed their energies by +0.02 eV at +1 and +0.03 eV at −1. In that cell they and the perfect crystal were last relaxed with four k-points in place of one, which by itself changed their energies by up to 0.09 eV. HSE06 wasn't run in that cell, and its energies at those charges are given the same changes. Any other charge takes the change of the nearest one that was repeated.", "As the Fermi level rises through the gap, the defect's charge goes from +1 to 0. (+1/0) is shallow: no deeper state of its electron was found, and a hydrogen-like model with a calculated band mass of 0.17 free-electron masses binds it by under 0.01 eV. No negative state was found to be stable in the gap (though the crossing (+1/−1) lies only 0.17 eV inside the conduction band).", "Counting from the valence-band top, the study from r²SCAN+rVV10's energies, in HSE06's gap of 0.81 eV on r²SCAN's structure, has (+1/0) shallow, under 0.01 eV from the conduction-band bottom by a hydrogen-like model.", "At a charge of +1, it has 1 Se at 1.48 Å.", "At a charge of −1 it can rearrange, but the best such structure that was found misses being stable by 0.34 eV where it comes nearest: it has 1 Bi at 1.80 Å, and one Bi atom has moved 1.0 Å towards it.", "The defect's own relaxation in HSE06 gained 0.04 eV at +1, 0.03 eV at 0 and 0.03 eV at −1.", "From H₂ gas at 1000 K and 1 bar, whatever else that would form, H⁺ costs 0.63 eV with the Fermi level at the valence-band top.", "These further numbers aren't settled. Another state at a charge of 0 isn't counted, since some of the charge is in a band. If it is counted, then by HSE06's own states, at +1, 0 and −1, (+1/0) lies 0.46 eV inside the conduction band. The energy of so spread an electron depends on the cell. At its one k-point, the perfect crystal's lowest empty level lies 0.55 eV above the conduction-band bottom, and the electron gains up to 0.09 eV by exchange with itself.", "A shallow level's depth isn't the hybrid's own, since the model takes the mass and permittivity that the study in r²SCAN used."], "on DD-RSH-CAM": ["Our DFT code then relaxed the perfect cell and four of the defect's structures in DD-RSH-CAM, on the same lattice but without dispersion forces. The perfect cell's atoms moved by up to 0.01 Å, which gained 0.01 eV, and the defect's structures were given the same moves beforehand. The valence-band top and the gap of 0.75 eV are DD-RSH-CAM's by our DFT code for the crystal's own cell, whose atoms were relaxed likewise, but on a k-mesh and with its symmetry kept. That widened the gap by 0.02 eV. DD-RSH-CAM's share of exact exchange falls from 100% at short range to 6% at long range, which is the inverse of the crystal's electronic permittivity, and is half way between at 0.4 Å.", "At each structure's end our DFT code searched for a lower electronic state, with the net spin free. The atoms were held in that search, so it can miss a state that is lower only once they have moved. For the states that count it found none more than 0.03 eV lower.", "With r²SCAN+rVV10, VASP also relaxed the states that are stable or nearly so in a larger supercell, of 95 atoms whose images lie 14.3 Å apart, and corrected them likewise. That changed their energies by +0.02 eV at +1 and +0.03 eV at −1. In that cell they and the perfect crystal were last relaxed with four k-points in place of one, which by itself changed their energies by up to 0.09 eV. DD-RSH-CAM wasn't run in that cell, and its energies at those charges are given the same changes. Any other charge takes the change of the nearest one that was repeated.", "As the Fermi level rises through the gap, the defect's charge goes from +1 to 0. (+1/0) is shallow: no deeper state of its electron was found, and a hydrogen-like model with a calculated band mass of 0.17 free-electron masses binds it by under 0.01 eV. No negative state was found to be stable in the gap (though the crossing (+1/−1) lies only 0.19 eV inside the conduction band).", "Counting from the valence-band top, the study from r²SCAN+rVV10's energies, in HSE06's gap of 0.8 eV, has (+1/0) shallow, under 0.01 eV from the conduction-band bottom by a hydrogen-like model.", "At a charge of +1, it has 1 Se at 1.49 Å.", "At a charge of −1 it can rearrange, but the best such structure that was found misses being stable by 0.37 eV where it comes nearest: it has 1 Bi at 1.80 Å, and one Bi atom has moved 1.0 Å towards it.", "The defect's own relaxation in DD-RSH-CAM gained 0.02 eV at +1, 0.02 eV at 0 and 0.02 eV at −1.", "From H₂ gas at 1000 K and 1 bar, whatever else that would form, H⁺ costs 0.73 eV with the Fermi level at the valence-band top.", "These further numbers aren't settled. Another state at a charge of 0 isn't counted, since some of the charge is in a band. If it is counted, then by DD-RSH-CAM's own states, at +1, 0 and −1, (+1/0) lies 0.43 eV inside the conduction band. The energy of so spread an electron depends on the cell. At its one k-point, the perfect crystal's lowest empty level lies 0.55 eV above the conduction-band bottom, and the electron gains up to 0.11 eV by exchange with itself.", "A shallow level's depth isn't the hybrid's own, since the model takes the mass and permittivity that the study in r²SCAN used."]}, "run_times": ["HSE06 single point, with a search for lower states, in our DFT code (50 atoms): 1,389 s on 8 vCPUs (Intel Xeon).", "HSE06 relaxation, with a search for lower states, in our DFT code, 5 runs (50 to 51 atoms): 430 to 2,334 s each on 8 vCPUs (AMD EPYC, Intel Xeon).", "HSE06 band edges of the host in our DFT code, 2 runs (5 atoms): 18 to 38 s each on 16 vCPUs (AMD EPYC, Intel Xeon).", "HSE06 relaxation of the host's own cell in our DFT code (5 atoms): 45 s on 8 vCPUs (Intel Xeon).", "DD-RSH-CAM single point, with a search for lower states, in our DFT code (50 atoms): 1,011 s on 8 vCPUs (Intel Xeon).", "DD-RSH-CAM relaxation, with a search for lower states, in our DFT code, 5 runs (50 to 51 atoms): 977 to 5,928 s each on 8 vCPUs (AMD EPYC, Intel Xeon).", "DD-RSH-CAM band edges of the host in our DFT code, 2 runs (5 atoms): 23 to 24 s each on 16 vCPUs (AMD EPYC).", "DD-RSH-CAM relaxation of the host's own cell in our DFT code (5 atoms): 32 s on 8 vCPUs (AMD EPYC).", "HSE06 single point of a reference in our DFT code (2 atoms): 5 s on 8 vCPUs (AMD EPYC).", "DD-RSH-CAM single point of a reference in our DFT code (2 atoms): 7 s on 8 vCPUs (AMD EPYC).", "r²SCAN+rVV10 single point, with a search for lower states, in our DFT code, 2 runs (50 to 51 atoms): 74 to 114 s each on 8 vCPUs (AMD EPYC).", "r²SCAN+rVV10 single point of a reference in our DFT code (2 atoms): 4 s on 8 vCPUs (AMD EPYC)."]}